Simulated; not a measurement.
{"property": "migration barrier, by several methods", "host": "GeO2", "host_structure": "α-quartz", "defect": "interstitial N", "charge": -1, "unpaired_electrons": 0, "definition": "The highest point of the lowest path that was found on which the guest can travel without end in at least one direction, counted from the defect's lowest form (a form is a relaxed local minimum), at a fixed charge and spin. As for diffusion in equilibrium, the path needn't pass through that form, though a guest that starts there has to get out of it first. The guest may take a host atom's site while that atom stays beside it (within 3.3 Å for the lowest form, unless the path has a lower one, and about 4.7 Å on the way, or 0.3 Å more in the larger cell). It leaves out the energy to form the defect, and any trapping at others. That path is r²SCAN's, for travel in all three dimensions. A rough first look in r²SCAN tried the charges +3, +1, −1 and −3, and set aside −3, for which it had no lowest form that held its carriers. This one was taken as the lowest of the rest over part of the gap. It needn't be the stable one at a given Fermi level.", "in_every_method": "The structures are r²SCAN's, in fixed supercells on the host's r²SCAN lattice, and the other methods' values are at those. A method shares the doubts of those that it builds on. There is no zero-point, thermal or spin–orbit term, and the two functionals have no added dispersion term. The values are for supercells with no spin polarisation, and a state with opposite moments on two parts of the defect can be lower. A charged cell has a uniform background, and no correction, which would nearly cancel in a barrier.", "check_against_measurements": "The only measured barriers of interstitials in oxides were of H, Li and He in TiO₂, SnO₂ and In₂O₃. The methods agreed far better with each other than with those. The search can miss a lower form or path, which no later method would mend, and a measured barrier can include trapping or be along a harder direction.", "methods": [{"method": "r²SCAN", "program": "dft", "how": "Plane-wave PAW DFT, on the host's r²SCAN lattice, with the supercell fixed and all atoms free. Forms were relaxed from many starts and joined by climbing-image elastic bands, in r²SCAN at 420 eV, in 72 sites with one mean-value k-point. The search then went on from its low forms and hops in 243 sites with the Γ point. In all it took 166 relaxations and 118 bands in r²SCAN. r²SCAN's barrier is from single points on the deciding structures, at 520 eV with one mean-value k-point. Those runs were made earlier, and aren't among the times below.", "known_error": "It missed 5 measured barriers in oxides by 0.42 eV on average (at worst 1.16 too low).", "barrier_eV": 1.76}, {"method": "HSE06", "program": "dft", "how": "r²SCAN's value, plus the change from r²SCAN to HSE06 in self-consistent single points, in 72 sites at 520 eV with one mean-value k-point.", "known_error": "It missed 5 measured barriers in oxides by 0.44 eV on average (at worst 1.17 too low).", "barrier_eV": 1.87}, {"method": "RPA+ on r²SCAN's orbitals", "program": "dft", "how": "r²SCAN's value, plus the change from r²SCAN to exact exchange with random-phase correlation and a local short-range correction, evaluated once on r²SCAN's orbitals. That is for the whole cell of 72 sites at 500 eV, without the cores' correlation, at the one k-point (½, ½, 0).", "known_error": "It missed 5 measured barriers in oxides by 0.47 eV on average (at worst 1.16 too low). Another k-point moved its change by up to 0.24 eV in a test with a small gap, and by 0.03 or less in four others.", "barrier_eV": 1.74, "each_run_with_its_scf": ["14.6 minutes on 32 vCPUs, with 20 GiB", "13.6 minutes on 32 vCPUs, with 20 GiB"]}, {"method": "RPA+ on HSE06's orbitals", "program": "dft", "how": "HSE06's value, plus the change from HSE06 to exact exchange with random-phase correlation and a local short-range correction, evaluated once on HSE06's orbitals. That is for the whole cell of 72 sites at 500 eV, without the cores' correlation, at the one k-point (½, ½, 0).", "known_error": "It missed 5 measured barriers in oxides by 0.47 eV on average (at worst 1.16 too low). Other k-points moved its change by up to 0.05 eV in five hops in Si and Ge.", "barrier_eV": 1.77, "each_run_with_its_scf": ["15.8 minutes on 32 vCPUs, with 24 GiB", "18.6 minutes on 32 vCPUs, with 24 GiB"]}, {"method": "CCSD(T) embedded in RPA+", "program": "dft", "how": "The value in RPA+ on HSE06's orbitals, plus the change when coupled cluster with singles, doubles and perturbative triples replaces it for 54 electrons on and around 1 N, 1 O and 4 Ge, in the same cell and at the same k-point. It keeps about 8 to 11 virtual natural orbitals for each occupied one, with an MP2 correction for more. The rest of the crystal stays in RPA+.", "known_error": "It missed 5 measured barriers in oxides by 0.46 eV on average (at worst 1.13 too low). A larger region or more virtual orbitals moved it by up to 0.03 eV in five simple closed-shell hops.", "barrier_eV": 1.77, "each_run_with_its_scf_and_rpa": ["38.4 minutes on 32 vCPUs, with 26 GiB", "40.8 minutes on 32 vCPUs, with 28 GiB"]}], "warnings_in_those_runs": {"correlation_precision": "With these settings, the correlated method runs partly below double precision."}, "structures": {"about": "r²SCAN's places in the smaller cell, in Å, of the atoms near the change, at the minimum and then at the saddle, where like atoms are paired by nearness. The saddle needn't lie beside the minimum, so the arrows needn't show a single hop, and an atom's periodic image may be nearer to the guest than the place that is shown. A star marks CCSD(T)'s region.", "unit_cell_ang": [[4.986, 0.0, 0.0], [-2.493, 4.318, 0.0], [0.0, 0.0, 5.677]], "supercell_ang": [[9.973, 0.0, 0.0], [-4.986, 8.637, 0.0], [0.0, 0.0, 11.354]], "atoms": ["N* 0.00 0.00 0.00 → -1.05 -0.54 -0.11", "O* -1.36 0.30 -0.30 → 0.47 -0.14 -0.12", "Ge* 1.06 1.43 -0.37 → 1.17 1.46 -0.43", "Ge* 0.06 -0.96 1.54 → -0.14 -1.08 1.50", "Ge* -2.18 -0.36 -1.92 → -2.16 -0.52 -1.88", "Ge* -1.58 -2.91 -0.32 → -1.54 -2.83 -0.27", "O -2.72 -1.81 -0.99 → -2.87 -1.91 -0.98", "O -3.21 1.09 -1.77 → -2.98 1.03 -1.65", "O -0.61 -0.16 -2.73 → -0.61 -0.17 -2.68", "O 2.50 -1.51 -0.84 → 2.57 -1.55 -0.90", "O -0.66 -2.50 1.13 → -0.59 -2.78 1.25", "O 1.71 -1.21 2.12 → 1.55 -1.23 2.09", "O 2.13 1.12 -1.73 → 2.26 1.13 -1.76", "O 2.01 1.78 1.07 → 1.97 1.82 1.07", "O -3.14 1.95 1.14 → -3.03 1.89 1.12", "O 0.06 2.80 -0.81 → 0.01 2.66 -0.89", "Ge -4.03 1.51 -0.30 → -3.97 1.47 -0.30", "O -0.75 -0.24 2.93 → -0.80 -0.24 2.90", "O -0.46 -3.23 -1.64 → -0.46 -3.22 -1.63", "Ge 2.67 -0.46 -2.24 → 2.75 -0.48 -2.27", "O -3.26 -1.14 2.13 → -3.31 -1.16 2.16"]}, "run_times": ["r²SCAN single point, in the DFT code, 2 runs (73 atoms): 7 s each on 16 vCPUs (AMD EPYC).", "HSE06 single point, in the DFT code, 2 runs (73 atoms): 33 s each on 16 vCPUs (AMD EPYC).", "RPA+ single point on r²SCAN's orbitals, in the DFT code, 2 runs (73 atoms): 815 to 879 s each on 32 vCPUs (AMD EPYC).", "RPA+ single point on HSE06's orbitals, in the DFT code, 2 runs (73 atoms): 949 to 1,116 s each on 32 vCPUs (AMD EPYC).", "CCSD(T) within RPA+ single point on HSE06's orbitals, in the DFT code, 2 runs (73 atoms): 2,306 to 2,447 s each on 32 vCPUs (AMD EPYC)."]}